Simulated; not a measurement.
{"material": "amorphous Sn₇₄Hf₂₆ oxide", "family": "amorphous oxide semiconductors", "design": {"base": "Sn", "second": "Hf", "second_percent": 26, "third": null, "third_percent": 0, "fourth": null, "fourth_percent": 0}, "nominal_atomic_percent": {"Hf": 8.67, "O": 66.67, "Sn": 24.67}, "method": "One cell of this glass, which learned potentials quenched from the melt and DFT then relaxed. One cell's values scatter about the glass's. Springs kept the hot anions from pairing. So fast a quench leaves more disorder than a real glass has, and the composition may really crystallise or unmix. VASP then calculated the cells in r²SCAN+rVV10 at one k-point, without spin. A cell counts as relaxed if no force is over 0.15 eV/Å. A learned potential proposes how the ions follow a strain or a field, and directions in which it slides are pinned. That can leave one cell's modulus a fifth too high. The moduli are Voigt's averages, an upper bound. Neighbours are counted within 1.32 times the cation's usual distance to its three nearest anions, and their means are over the cations. The mean bond length averages each kind of bond's median. The formation energy is from the elements' crystals and molecules, whose runs had their own cutoff and k-meshes, with no correction. The electrons' responses are plain r²SCAN's. ε∞ is from our DFT code, by perturbation theory on a 3×3×3 mesh, with the cells as VASP had relaxed them. The ions' part of κ is VASP's, with Born charges from a finite field at one k-point. The spectrum is VASP's, of independent electrons on a 3×3×3 mesh, with the empty bands raised by HSE06's shift. Tauc's line is fitted where α is 30,000 to 200,000 per cm, and no gap is given where it ends well below the cells' lowest transitions. The index is at 633 nm, from our DFT code's ε∞, with that spectrum's dispersion.", "check_against_measurements": {"summary": "Against measurements on dense films and bulk glasses of oxides and oxynitrides, this method's mean error, and its root-mean-square error in a change, were: density 1% low and 5% (45 cases); Young's modulus 18% low and 21% (29 cases); index 1% high and 3% (34 cases); dielectric constant κ 3% low and 37% (76 cases); Tauc gap 13% low and 23% (31 cases, and 1 with no value). Over amorphous materials of all sorts, they were 1% high and 2% for 50 bond lengths, and 1% high and 13% for 53 coordination numbers. No formation energy or thermal conductivity was compared. Those cases had ε∞ from VASP's finite field at one k-point, so the index and κ with our DFT code's ε∞ haven't been compared with measurements.", "properties": {"density": {"bar": "met", "least_change_taken_as_resolved": "12%"}, "Young's modulus": {"bar": "missed, with an error in a change of 21% (23% among films), against a bar of 11% and 64% for predicting no change", "least_change_taken_as_resolved": "26%"}, "refractive index": {"bar": "missed, with an error in a change of 4.1% among films, against a bar of 3.5% and 19% for predicting no change", "least_change_taken_as_resolved": "7%"}, "dielectric constant κ": {"bar": "missed, with an error in a change of 37% (45% among films), against a bar of 15% and 90% for predicting no change", "least_change_taken_as_resolved": "57%"}, "mean bond length": {"bar": "missed, with an error in a change of 2.7% among films, against a bar of 2% and 22% for predicting no change", "least_change_taken_as_resolved": "4%"}, "mean coordination number": {"bar": "missed, with an error in a change of 13% (15% among films), against a bar of 10% and 69% for predicting no change", "least_change_taken_as_resolved": "17%"}}}, "atoms_in_the_cell": {"Hf": 8, "O": 66, "Sn": 25}, "density_g_per_cm3": 7.299, "youngs_modulus_gpa": 131.881, "mean_coordination": 5.939, "mean_bond_length_angstrom": 2.071, "formation_energy_ev_per_atom": -2.217, "static_dielectric_constant": 14.949, "refractive_index": 2.114, "bulk_modulus_gpa": 113.325, "shear_modulus_gpa": 50.489, "electronic_dielectric_constant": 4.297, "hse06_gap_between_levels_at_gamma_ev": 2.821, "failures": [], "structure_from_the_learned_potential": {"cubic_cell_side_angstrom": 10.765, "positions_angstrom": {"Hf": [[7.758, 2.602, 2.259], [1.351, 1.25, 7.738], [2.075, 4.267, 2.49], [7.572, 9.059, 6.333], [3.56, 0.046, 1.832], [3.246, 5.793, 8.992], [8.337, 6.258, 8.755], [5.67, 4.417, 0.274]], "O": [[10.115, 0.909, 4.486], [6.587, 7.08, 7.983], [0.858, 8.474, 6.765], [4.429, 0.615, 6.891], [0.719, 7.206, 4.383], [7.5, 7.449, 10.388], [0.734, 1.942, 9.573], [9.7, 2.196, 1.447], [7.133, 4.655, 9.657], [7.594, 0.27, 7.057], [4.645, 10.226, 3.674], [4.638, 4.715, 7.68], [8.991, 6.019, 3.48], [4.819, 6.295, 10.445], [8.953, 2.425, 6.567], [1.321, 4.904, 9.354], [8.226, 8.663, 2.085], [6.388, 2.495, 0.717], [1.645, 0.723, 5.774], [2.988, 2.271, 8.447], [0.793, 3.002, 6.843], [8.527, 8.829, 8.049], [10.678, 4.914, 5.459], [3.13, 9.415, 5.697], [7.884, 0.705, 2.274], [3.997, 7.669, 8.399], [3.806, 4.07, 10.182], [10.463, 0.113, 7.37], [6.776, 4.806, 1.95], [8.761, 1.962, 9.403], [7.236, 10.424, 4.679], [5.888, 4.997, 4.549], [5.988, 7.943, 3.243], [5.27, 9.827, 9.243], [7.737, 10.37, 10.284], [0.784, 2.944, 3.48], [2.213, 10.175, 8.491], [1.841, 7.337, 9.777], [9.971, 7.276, 9.657], [3.337, 1.603, 3.281], [9.564, 4.318, 8.729], [1.334, 3.514, 0.793], [4.05, 3.97, 2.056], [3.087, 7.49, 3.678], [8.583, 2.982, 4.087], [9.8, 4.93, 0.544], [6.419, 2.84, 6.495], [9.826, 6.502, 7.24], [0.918, 9.94, 3.459], [5.541, 10.277, 1.247], [2.789, 9.086, 1.507], [9.353, 8.783, 5.227], [7.682, 4.988, 7.135], [1.711, 0.92, 1.262], [2.087, 5.845, 7.135], [10.302, 9.866, 9.907], [4.325, 6.769, 5.787], [6.026, 2.119, 8.922], [3.88, 2.661, 5.582], [5.574, 8.993, 6.346], [7.39, 7.045, 5.418], [2.845, 4.699, 4.303], [1.661, 6.083, 1.804], [10.716, 7.918, 1.246], [4.002, 1.127, 0.111], [6.194, 2.196, 3.709]], "Sn": [[9.005, 8.702, 0.292], [6.837, 9.886, 2.762], [4.659, 3.477, 3.924], [0.486, 6.226, 0.127], [10.339, 2.937, 5.141], [0.246, 9.95, 5.462], [5.687, 7.895, 9.621], [8.868, 0.022, 8.632], [3.969, 9.543, 7.608], [3.523, 0.659, 5.05], [7.515, 1.578, 5.33], [7.763, 3.21, 8.117], [1.455, 8.107, 2.591], [4.675, 2.611, 7.461], [0.34, 4.878, 7.512], [10.181, 3.166, 10.471], [0.295, 1.133, 2.63], [0.735, 8.684, 8.724], [2.384, 6.375, 5.252], [7.073, 6.225, 3.372], [4.586, 8.428, 4.637], [5.963, 5.786, 6.486], [6.015, 0.723, 10.428], [9.644, 6.727, 5.207], [2.573, 2.434, 10.447]]}}, "structure_relaxed_by_dft": {"cubic_cell_side_angstrom": 10.744, "positions_angstrom": {"Hf": [[7.754, 2.641, 2.257], [1.361, 1.236, 7.712], [2.097, 4.155, 2.487], [7.546, 9.021, 6.34], [3.499, 0.072, 1.831], [3.248, 5.773, 8.964], [8.329, 6.213, 8.775], [5.639, 4.408, 0.3]], "O": [[10.015, 0.882, 4.528], [6.595, 7.072, 7.964], [0.865, 8.447, 6.784], [4.384, 0.615, 6.869], [0.727, 7.232, 4.405], [7.489, 7.426, 10.38], [0.717, 1.922, 9.534], [9.664, 2.252, 1.426], [7.115, 4.623, 9.64], [7.604, 0.263, 7.028], [4.552, 10.243, 3.66], [4.639, 4.705, 7.659], [8.994, 6.042, 3.45], [4.825, 6.279, 10.429], [8.959, 2.436, 6.566], [1.329, 4.887, 9.327], [8.225, 8.642, 2.082], [6.377, 2.476, 0.728], [1.616, 0.742, 5.725], [2.985, 2.282, 8.411], [0.814, 3.001, 6.828], [8.496, 8.828, 8.07], [10.682, 4.913, 5.427], [3.088, 9.391, 5.674], [8.004, 0.706, 2.337], [4.002, 7.64, 8.381], [3.789, 4.061, 10.157], [10.449, 0.107, 7.372], [6.807, 4.791, 1.95], [8.732, 1.961, 9.388], [7.176, 10.378, 4.683], [5.884, 4.991, 4.521], [5.973, 7.955, 3.22], [5.261, 9.811, 9.222], [7.719, 10.359, 10.295], [0.765, 2.868, 3.469], [2.215, 10.158, 8.489], [1.86, 7.308, 9.781], [9.963, 7.255, 9.644], [3.35, 1.704, 3.243], [9.551, 4.302, 8.689], [1.309, 3.513, 0.762], [4.103, 4.009, 2.025], [3.105, 7.446, 3.639], [8.583, 3.018, 4.085], [9.723, 4.946, 0.486], [6.426, 2.804, 6.461], [9.796, 6.483, 7.232], [0.89, 9.912, 3.459], [5.523, 10.319, 1.285], [2.777, 9.061, 1.507], [9.326, 8.763, 5.244], [7.665, 4.98, 7.119], [1.648, 0.922, 1.311], [2.096, 5.839, 7.116], [10.294, 9.861, 9.923], [4.324, 6.761, 5.764], [6.004, 2.11, 8.903], [3.893, 2.674, 5.562], [5.544, 8.978, 6.328], [7.369, 7.034, 5.391], [2.824, 4.669, 4.288], [1.623, 5.997, 1.852], [10.703, 7.896, 1.252], [3.959, 1.119, 0.104], [6.22, 2.169, 3.69]], "Sn": [[8.996, 8.677, 0.288], [6.859, 9.898, 2.746], [4.687, 3.456, 3.893], [0.494, 6.193, 0.15], [10.34, 2.931, 5.139], [0.245, 9.906, 5.469], [5.686, 7.88, 9.596], [8.853, 0.03, 8.635], [3.948, 9.509, 7.579], [3.495, 0.692, 5.022], [7.56, 1.556, 5.304], [7.744, 3.2, 8.087], [1.457, 8.062, 2.591], [4.68, 2.603, 7.433], [0.349, 4.879, 7.488], [10.152, 3.173, 10.419], [0.158, 1.074, 2.626], [0.743, 8.661, 8.741], [2.394, 6.349, 5.223], [7.072, 6.243, 3.358], [4.56, 8.43, 4.608], [5.953, 5.778, 6.462], [5.986, 0.722, 10.4], [9.628, 6.711, 5.201], [2.55, 2.437, 10.39]]}}, "run_times": ["r²SCAN response to a field in our DFT code, 4 runs (99 to 102 atoms): 31 to 38 s each on one H100."]}